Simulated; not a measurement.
{"formula": "RbCr4O8", "space_group": "I4/m", "property": "orbital make-up of the electronic states", "method": {"name": "r²SCAN+U (U = 1 eV on Cr), with Löwdin's projections of the states", "program": "our DFT code", "known_error": "In our tests on eleven compounds of Cr to Ni, VASP's U, which acts on other orbitals than our DFT code's, gave the d states 1 to 9 points more of the valence edge, in one made the lowest empty state another band's, and moved the d states' centre up by up to 0.4 eV and the anion's p down by up to 0.6 in the five where those were compared, while another choice of orbitals often changes a share by 10 to 60% of itself."}, "notes": ["Our DFT code projects the states on free atoms' orbitals, made orthogonal by Löwdin's method, and our own script averages over energy, so counts and shares are approximate.", "A shell's centre is the mean energy of the middle 80% of its filled states, over all its element's atoms, and its marks are the means around their 10% and 90% points. Its count includes its share of the bonds, so a formally empty shell has one too.", "What a shell has below the lowest energy that is counted, as in the 2s bands of N, O and F, is left out, so its count can be short.", "Energies are from the Fermi level, and states are counted down to −12 eV, or −17 for Rb 4p. A shell may have gaps between its marks, so its centre is a mean and needn't be a level. Weight in a distant band can pull a mark far out, and the centre too.", "The U lowers the filled states of the shell that it acts on and raises the empty ones, so these figures depend on its size.", "Densities of states are of both spins, and are converged to about 5%, except beside narrow peaks and in dips. Those at the Fermi level are averaged over about 0.1 eV, so beside a steep edge they take in its tail.", "The empty d shell of Rb isn't projected on, though those of Ca, Sr and Ba are. So the other atoms' figures take in part of that weight, and can read up to about a fifth higher than they would beside one of those three.", "The rest of the states lies in shells that aren't named, such as most elements' outer s, or in no orbital, as between the atoms. Most metals' empty p shells aren't projected on, so their neighbours' counts and shares take in part of that weight.", "These states are calculated without spin–orbit coupling, which would split Rb 4p.", "The remaining notes are on the crystal's structure and ground state.", "r²SCAN+U can choose the wrong magnetic order, or give one to a crystal that really has none."], "caution": "The crystal's structure or ground state is in some doubt; see the notes after the results.", "values": {"filled_shells": {"Rb 4p": {"electrons_per_atom": 5.9, "centre_eV": -10.11, "lower_mark_eV": -11.2, "upper_mark_eV": -9.0}, "Cr 3d": {"electrons_per_atom": 4.0, "centre_eV": -3.35, "lower_mark_eV": -6.1, "upper_mark_eV": -0.9}, "O 2p": {"electrons_per_atom": 4.9, "centre_eV": -3.94, "lower_mark_eV": -6.1, "upper_mark_eV": -1.7}}, "states_at_the_fermi_level_per_eV_per_atom": 0.21, "mean_states_per_eV_per_atom_in_ranges_from_the_fermi_level": {"−1.5 to 0 eV": 0.4, "−0.3 to 0 eV": 0.086, "0 to 0.3 eV": 0.52, "0 to 1.5 eV": 0.15}, "shares_at_the_fermi_level_percent": {"Cr 3d": 50, "O 2p": 45, "the rest": 5}, "states_at_the_fermi_level_per_eV_per_atom_of_its_element": {"Cr 3d": 0.34, "O 2p": 0.15}}, "structure": {"cell": {"a": 9.82, "c": 2.963}, "sites": [["Rb", "2a", 0, 0, 0], ["Cr", "8h", 0.1533, 0.3375, 0], ["O", "8h", 0.0385, 0.663, 0], ["O", "8h", 0.2947, 0.6556, 0]], "relaxed_in": "r²SCAN+U (U = 1 eV on Cr)", "starting_structure": "a measured one from the Crystallography Open Database"}, "ground_state": {"method": "r²SCAN+U", "program": "our DFT code", "energy_above_hull_meV_per_atom": 19, "magnetic_order": "ferromagnetic"}, "notes_on_the_results": {"notes": ["Within 1.5 eV of the Fermi level the density of states, per eV and atom and averaged over about 0.1 eV, is highest (0.69) at −1.35 eV. Within 1.5 eV of the Fermi level it is lowest (0.000) at the upper end of that range.", "The remaining notes are on the crystal's structure and ground state.", "The crystal's relaxation began in space group C2/m with 13 atoms in the primitive cell, and ended within 0.03 Å of the higher symmetry of space group I4/m.", "The electrons with a U may settle in several states, and this is the lowest that a search found in this cell.", "The crystal comes out as a metal with its U, which suits insulators: a U favours moments, and an order of charges or orbitals that would open a gap can be missed."]}, "run_times": {"this_property": ["Our DFT code, r²SCAN+U single point with density of states (13 atoms, 12×12×12 k-mesh, 23×23×23 k-mesh for the density of states, spin-polarised): 8.6 min on 16 vCPUs (AMD EPYC)."]}}